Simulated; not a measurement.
{"formula": "Ca3Ag2Ge4", "space_group": "C2/m", "property": "plasma frequency and Fermi velocity", "method": {"name": "r²SCAN", "program": "The DFT code and BoltzTraP2 26.3.1", "known_error": "In our tests on 28 metals, its plasma frequencies missed the measured ones by 13% in the median and were mostly too high, most of all in the magnets Fe and FeSn, at 1.7 and 2.6 times the measured."}, "notes": ["BoltzTraP2 interpolated the bands from 2023 irreducible k-points. The sums over the Fermi surface are at 300 K, without spin–orbit coupling. The plasma frequency is Drude's, unscreened. All electrons are taken to have one mean free path λ, which isn't calculated. Correlations that make electrons heavier are left out."], "values": {"plasma_frequency_eV": 3.1, "rms_fermi_velocity_1e5_m_per_s": 4.25, "resistivity_times_mean_free_path_1e-16_ohm_m2": 23.3, "lowest_plasma_frequency_eV": 2.0, "highest_plasma_frequency_eV": 3.92, "resistivity_times_mean_free_path_along_best_axis_1e-16_ohm_m2": 15.4, "resistivity_times_mean_free_path_along_worst_axis_1e-16_ohm_m2": 53.3}, "structure": {"cell": {"a": 11.267, "b": 4.333, "c": 8.633, "beta": 104.02}, "sites": [["Ca", "2a", 0, 0, 0], ["Ca", "4i", 0.3334, 0, 0.3314], ["Ag", "4i", 0.3901, 0, 0.7217], ["Ge", "4i", 0.0633, 0, 0.4063], ["Ge", "4i", 0.2969, 0, 0.9643]], "relaxed_in": "r²SCAN", "starting_structure": "a calculated one from the Alexandria database"}, "ground_state": {"method": "r²SCAN", "program": "dft", "energy_above_hull_meV_per_atom": 39, "magnetic_order": "none"}, "notes_on_the_results": {"notes": ["The plasma frequency is 3.92 eV along b, 3.07 along a and 2.00 normal to the ab plane, with a root mean square of 3.10. On their own k-mesh, these sums have 0.46 states per eV and atom at the Fermi level.", "The resistivity times λ is 15.4 × 10⁻¹⁶ Ω m² along b, 22.2 along a and 53.3 normal to the ab plane, with a harmonic mean of 23.3."]}, "run_times": {"this_property": ["r²SCAN single point with band energies, 8 runs (9 atoms, 240 k-points): from 11 s (bands at 121 k-points) to 43 s (bands at 1,011 k-points) on 16 vCPUs, summing to 3.5 min.", "BoltzTraP2, band interpolation and Boltzmann transport, 4 runs (9 atoms, 5 bands): from 4 s (121 irreducible k-points) to 19 s (2,023 irreducible k-points) on 4 vCPUs (AMD EPYC), summing to 33 s.", "Together these used 58 vCPU-minutes."]}}